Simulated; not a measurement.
{"material": "Zn(0001) on V-ended V₃Si(111) (A15 structure)", "family": "metal films on silicides and a germanide", "design": {"metal": "Zn(0001)", "substrate": "V3Si(111):V"}, "interface": "Zn(0001) on V-ended V₃Si(111) (A15 structure)", "metal_structure": "hcp", "model": "A clean film on a clean face, at 0 K. It is strained to a common cell with at least six of its atoms to a layer, and never to a smaller one or a multiple of that, even where the two lattices match, so it usually meets the face at many different sites. The work of adhesion is the work to part them, or twice the metal's surface energy if that is less. The contact angle follows from it by the Young–Dupré equation.", "method": "r²SCAN+rVV10 with PAW at 450 eV, in the DFT code. The learned potential PET-MAD searched for the face's reconstruction and the film's placing, and DFT relaxed the lowest that it found, with the ceramic's lower half held and the film's outer layers rigid. There is no dipole correction. Each material's crystal and surface energy, and an insulator's band edges, were calculated once beforehand, and aren't among this design's timed runs.", "check_against_measurements": {"summary": "No measurement of wetting was found for these crystals, so the values are unchecked. On insulating oxides and halides, the same method's changes were 0.73 J/m² off, against 0.84 for predicting none.", "properties": {}}, "warnings": ["This face's ending names its highest atoms, or an ionic crystal's highest cation, which needn't make up its whole outer plane."], "caution": "Some of these results are doubtful; see the notes after them.", "work_of_adhesion_J_per_m2": 1.15, "work_to_part_J_per_m2": 3.2, "work_to_part_before_sides_relax_J_per_m2": 4.11, "work_to_part_by_PET_MAD_J_per_m2": 2.99, "given_back_as_sides_relax_J_per_m2": {"film": 0.65, "ceramic": 0.26}, "contact_angle_degrees": 0, "metal_surface_energy_J_per_m2": 0.58, "ceramic_surface_energy_mean_of_both_faces_J_per_m2": 2.97, "first_layer_above_highest_ceramic_atom_angstrom": 1.82, "first_layer_to_nearest_ceramic_atom": {"Zn–V": {"least_angstrom": 2.55, "mean_angstrom": 2.67, "film_atoms": 7, "film_atoms_near_the_least": 7, "near_means_within_angstrom": 0.35}, "Zn–Si": {"least_angstrom": 2.57, "mean_angstrom": 3.68, "film_atoms": 7, "film_atoms_near_the_least": 1, "near_means_within_angstrom": 0.35}}, "in_the_top_angstrom_of_a_cell_of_the_bare_face": "3 V and 1 Si", "area_angstrom2": 37.7, "film_principal_strains": [-0.0467, -0.0467], "angle_as_laid_between_film_shortest_in_plane_bond_and_face_shortest_repeat_degrees": 19.1, "k_mesh": [5, 5, 1], "crystals": ["V₃Si is indexed in Pm-3n, with a = 4.668 Å, as DFT relaxed it. It started from the Crystallography Open Database's entry 2300555, which PET-MAD relaxed first."], "structure_relaxed_by_PET_MAD": {"cell_angstrom": [[-3.301, 5.718, 0.0], [-6.602, 0.0, 0.0], [0.0, 0.0, 30.664]], "elements": ["V", "V", "V", "Si", "V", "V", "V", "Si", "V", "V", "V", "Si", "V", "V", "V", "Si", "V", "V", "V", "Si", "V", "V", "V", "Si", "V", "V", "V", "Si", "V", "V", "V", "Si", "Zn", "Zn", "Zn", "Zn", "Zn", "Zn", "Zn", "Zn", "Zn", "Zn", "Zn", "Zn", "Zn", "Zn", "Zn", "Zn", "Zn", "Zn", "Zn", "Zn", "Zn", "Zn", "Zn", "Zn", "Zn", "Zn", "Zn", "Zn"], "positions_angstrom": [[-6.138, 2.357, 15.538], [-8.146, 4.102, 15.529], [-5.551, 5.07, 15.357], [-9.866, 5.73, 14.541], [-4.201, 3.26, 14.109], [-1.691, 2.003, 14.113], [-4.029, 0.463, 14.095], [-6.616, 3.805, 13.43], [-2.472, 4.255, 12.729], [-1.68, 0.012, 12.74], [-5.747, 1.456, 12.733], [-3.3, 1.909, 12.07], [-7.422, 5.254, 11.395], [-4.947, 3.802, 11.397], [-7.44, 2.387, 11.396], [-0.001, 0.001, 10.713], [-2.476, 0.476, 10.025], [-4.952, 1.906, 10.025], [-2.476, 3.335, 10.025], [-6.602, 3.812, 9.377], [-7.45, 1.474, 8.697], [-8.204, 5.715, 8.696], [-4.154, 4.247, 8.696], [-3.301, 1.906, 8.047], [-5.696, 2.384, 7.311], [-8.293, 3.741, 7.311], [-5.819, 5.311, 7.31], [-0.0, 0.0, 6.842], [-4.016, 3.434, 6.089], [-1.621, 1.762, 6.089], [-4.267, 0.524, 6.088], [-6.603, 3.812, 5.5], [-5.946, 4.684, 17.84], [-7.551, 6.39, 16.747], [-10.01, 5.644, 17.106], [-9.328, 7.825, 18.2], [-11.784, 7.423, 16.768], [-11.7, 9.624, 18.194], [-7.258, 8.934, 16.766], [-11.183, 5.974, 19.652], [-6.623, 7.611, 19.238], [-8.881, 6.788, 20.499], [-8.415, 9.246, 20.237], [-10.88, 8.361, 20.389], [-6.987, 5.229, 20.244], [-12.722, 10.024, 20.516], [-5.645, 4.834, 22.794], [-7.531, 6.467, 22.794], [-9.889, 5.65, 22.794], [-9.418, 8.101, 22.794], [-11.775, 7.284, 22.794], [-11.304, 9.734, 22.794], [-7.06, 8.918, 22.794], [-11.304, 5.923, 25.164], [-6.588, 7.556, 25.164], [-8.946, 6.74, 25.164], [-8.474, 9.19, 25.164], [-10.832, 8.373, 25.164], [-7.06, 5.106, 25.164], [-12.718, 10.007, 25.164]]}, "structure_relaxed_by_DFT": {"cell_angstrom": [[-3.301, 5.718, 0.0], [-6.602, 0.0, 0.0], [0.0, 0.0, 30.664]], "elements": ["V", "V", "V", "Si", "V", "V", "V", "Si", "V", "V", "V", "Si", "V", "V", "V", "Si", "V", "V", "V", "Si", "V", "V", "V", "Si", "V", "V", "V", "Si", "V", "V", "V", "Si", "Zn", "Zn", "Zn", "Zn", "Zn", "Zn", "Zn", "Zn", "Zn", "Zn", "Zn", "Zn", "Zn", "Zn", "Zn", "Zn", "Zn", "Zn", "Zn", "Zn", "Zn", "Zn", "Zn", "Zn", "Zn", "Zn", "Zn", "Zn"], "positions_angstrom": [[-6.165, 2.353, 15.529], [-8.123, 4.101, 15.506], [-5.554, 5.053, 15.345], [-9.871, 5.716, 14.498], [-4.183, 3.254, 14.111], [-1.673, 1.971, 14.092], [-4.053, 0.449, 14.086], [-6.609, 3.796, 13.396], [-2.452, 4.236, 12.714], [-1.703, -0.01, 12.722], [-5.745, 1.468, 12.715], [-3.295, 1.9, 12.057], [-7.439, 5.258, 11.409], [-4.926, 3.795, 11.408], [-7.444, 2.363, 11.407], [-0.001, -0.002, 10.71], [-2.476, 0.476, 10.025], [-4.952, 1.906, 10.025], [-2.476, 3.335, 10.025], [-6.602, 3.812, 9.377], [-7.45, 1.474, 8.697], [-8.204, 5.715, 8.696], [-4.154, 4.247, 8.696], [-3.301, 1.906, 8.047], [-5.696, 2.384, 7.311], [-8.293, 3.741, 7.311], [-5.819, 5.311, 7.31], [-0.0, 0.0, 6.842], [-4.016, 3.434, 6.089], [-1.621, 1.762, 6.089], [-4.267, 0.524, 6.088], [-6.603, 3.812, 5.5], [-5.945, 4.679, 17.833], [-7.56, 6.38, 16.75], [-10.016, 5.634, 17.066], [-9.349, 7.839, 18.174], [-11.814, 7.412, 16.749], [-11.663, 9.606, 18.138], [-7.276, 8.923, 16.764], [-11.192, 6.002, 19.581], [-6.648, 7.632, 19.217], [-8.887, 6.776, 20.428], [-8.441, 9.249, 20.253], [-10.905, 8.363, 20.348], [-6.981, 5.249, 20.243], [-12.744, 10.033, 20.406], [-5.644, 4.849, 22.669], [-7.531, 6.482, 22.669], [-9.888, 5.666, 22.669], [-9.417, 8.116, 22.669], [-11.775, 7.299, 22.669], [-11.303, 9.75, 22.669], [-7.059, 8.933, 22.669], [-11.303, 5.938, 25.039], [-6.588, 7.571, 25.039], [-8.945, 6.754, 25.039], [-8.474, 9.205, 25.039], [-10.832, 8.388, 25.039], [-7.059, 5.121, 25.039], [-12.718, 10.022, 25.039]]}, "work_of_adhesion_is_capped": "The calculated work to part is larger than the metal's own work of cohesion, so the work of adhesion is the latter. The work to part is the interface's, and a margin of under about 0.1 J/m² doesn't settle which would break first.", "notes_on_the_results": {"known_limit": "The work to part is the strained film's, while the metal's surface energy is the unstrained one. The contact angle, the cap on the work of adhesion and any interface energy therefore mix the two, and may be biased where the strain changes the film's area by over 5%, as it does in this cell. The size of that bias wasn't calculated. ", "warnings": ["The ceramic's top, from which the height is taken, is at its highest V, and 0.23 Å above the bare face's. Of the atoms in its outer 1 Å, 2 of 3 V have risen by 0.21 to 0.24 Å and 1 of 1 Si has sunk by 0.16 Å. The rest have kept their heights within 0.1 Å.", "In every placing that PET-MAD tried, some atom left its layer, so this interface is not abrupt."]}, "run_times": ["search of a film's placings with PET-MAD (60 atoms): 69 s on 16 vCPUs (Intel Xeon).", "r²SCAN+rVV10 relaxation of a slab, 5 runs (28 to 60 atoms): 25 to 549 s each on 16 vCPUs (AMD EPYC, Intel Xeon)."]}